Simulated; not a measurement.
{"formula": "Mg6In2N", "space_group": "P4/mmm", "property": "orbital make-up of the electronic states", "method": {"name": "r²SCAN, with Löwdin's projections of the states", "program": "our DFT code", "known_error": "In our tests on 61 crystals, our DFT code and VASP agreed within 0.05 eV on a centre and 1 point on a share nine times in ten, but another choice of orbitals often changes a share by 10 to 60% of itself, and typically moves a centre by 0.1 eV, or by 0.3 for an early metal's d and 0.7 for a metal's p."}, "notes": ["Our DFT code projects the states on free atoms' orbitals, made orthogonal by Löwdin's method, and our own script averages over energy, so counts and shares are approximate.", "A shell's centre is the mean energy of the middle 80% of its filled states, over all its element's atoms, and its marks are the means around their 10% and 90% points. Its count includes its share of the bonds, so a formally empty shell has one too.", "What a shell has below the lowest energy that is counted, as in the 2s bands of N, O and F, is left out, so its count can be short.", "Energies are from the Fermi level, and states are counted down to −12 eV, or −17 for In 5s. A shell may have gaps between its marks, so its centre is a mean and needn't be a level. Weight in a distant band can pull a mark far out, and the centre too.", "Densities of states are of both spins, and are converged to about 5%, except beside narrow peaks and in dips. Those at the Fermi level are averaged over about 0.1 eV, so beside a steep edge they take in its tail.", "The rest of the states lies in shells that aren't named, such as most elements' outer s, or in no orbital, as between the atoms. Most metals' empty p shells aren't projected on, so their neighbours' counts and shares take in part of that weight.", "These states are calculated without spin–orbit coupling, which would split In 5p."], "structure": {"cell": {"a": 4.415, "c": 8.783}, "sites": [["Mg", "2e", 0, 0.5, 0.5], ["Mg", "2f", 0, 0.5, 0], ["Mg", "2g", 0, 0, 0.2402], ["In", "2h", 0.5, 0.5, 0.2637], ["N", "1a", 0, 0, 0]], "relaxed_in": "r²SCAN", "starting_structure": "a calculated one, made by putting other elements into a structure from the Materials Project or the Crystallography Open Database and relaxing it with the learned potential PET-OMat"}, "values": {"filled_shells": {"In 5s": {"electrons_per_atom": 1.7, "centre_eV": -5.81, "lower_mark_eV": -7.8, "upper_mark_eV": -2.2}, "In 5p": {"electrons_per_atom": 3.5, "centre_eV": -2.44, "lower_mark_eV": -5.4, "upper_mark_eV": -0.5}, "N 2p": {"electrons_per_atom": 5.0, "centre_eV": -3.9, "lower_mark_eV": -5.3, "upper_mark_eV": -1.8}}, "states_at_the_fermi_level_per_eV_per_atom": 0.29, "mean_states_per_eV_per_atom_in_ranges_from_the_fermi_level": {"−1.5 to 0 eV": 0.3, "−0.3 to 0 eV": 0.28, "0 to 0.3 eV": 0.3, "0 to 1.5 eV": 0.31}, "shares_at_the_fermi_level_percent": {"In 5p": 58, "N 2p": 6, "In 5s": 4, "the rest": 31}, "states_at_the_fermi_level_per_eV_per_atom_of_its_element": {"In 5s": 0.059, "In 5p": 0.77, "N 2p": 0.17}}, "ground_state": {"method": "r²SCAN", "program": "our DFT code", "energy_above_hull_meV_per_atom": 36, "magnetic_order": "none"}, "notes_on_the_results": {"notes": ["Within 1.5 eV of the Fermi level the density of states, per eV and atom and averaged over about 0.1 eV, is highest (0.39) at +0.50 eV. Within 1.5 eV of the Fermi level it is lowest (0.25) at the upper end of that range."]}, "run_times": {"this_property": ["Our DFT code, r²SCAN single point with density of states (9 atoms, 256 k-points, 1,800-point k-mesh for the density of states): 11 s on 16 vCPUs (AMD EPYC)."]}}